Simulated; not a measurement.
{"series": "The ions of NbX3, in the gas", "what_changes": "the ligand X", "about": "These values are gathered from the members' own records, and the series may have further members that aren't given here. A pair of members is compared in the methods that have both. The methods disagree on it if two put it in opposite orders, each by more than any stated margin, and it's otherwise too close to tell if one is within that margin. Signs are counted likewise. A percentage is null where the mean size is within the margin. Agreement between methods doesn't show that they're right.", "quantities": [{"quantity": "the vertical ionisation energy, in eV", "methods_and_checks": ["Single points in PySCF, in a triple-zeta basis with diffuse functions (quadruple zeta for CCSD(T)), on ωB97X-D3(BJ) structures, with a shared spin–orbit shift and, unless the value is vertical, zero-point energy. A member may never have been made. The check that follows covers only the members that are marked as within it. On 24 measured vertical ionisation energies of transition metals' compounds (d⁰ and d¹⁰ halides and oxides, metallocenes and two carbonyls), ωB97M-V is off by a mean of 0.22 eV (2.3%), which passes the limit of 5% that was set beforehand, as do its trends."], "members": [{"member": "NbH3 (X = H)", "note": "NbH3 keeps 1 imaginary mode, of up to 93i cm⁻¹, which pushing the atoms that way didn't remove.", "ωB97M-V": 8.31, "PBE0-D3(BJ)": 8.33, "r²SCAN-D4": 8.34, "B2GP-PLYP-D3(BJ)": 8.3, "CCSD(T)": 8.26}, {"member": "NbMe3 (X = Me)", "ωB97M-V": 6.95, "PBE0-D3(BJ)": 6.93, "r²SCAN-D4": 6.85, "B2GP-PLYP-D3(BJ)": 6.88, "CCSD(T)": 6.96}, {"member": "NbF3 (X = F)", "note": "The singlet of NbF3 lies too close to its triplet to be sure of its spin.", "ωB97M-V": 8.75, "PBE0-D3(BJ)": 8.8, "r²SCAN-D4": 8.57, "B2GP-PLYP-D3(BJ)": 8.67, "CCSD(T)": 8.71}, {"member": "NbCl3 (X = Cl)", "ωB97M-V": 8.34, "PBE0-D3(BJ)": 8.25, "r²SCAN-D4": 8.05, "B2GP-PLYP-D3(BJ)": 8.11, "CCSD(T)": 8.18}, {"member": "NbBr3 (X = Br)", "ωB97M-V": 8.11, "PBE0-D3(BJ)": 7.94, "r²SCAN-D4": 7.74, "B2GP-PLYP-D3(BJ)": 7.73, "CCSD(T)": 7.85}, {"member": "NbI3 (X = I)", "note": "ωB97M-V is 0.42 eV from CCSD(T) for this value, so the main value is unsure.", "ωB97M-V": 7.73, "PBE0-D3(BJ)": 7.48, "r²SCAN-D4": 7.28, "B2GP-PLYP-D3(BJ)": 7.16, "CCSD(T)": 7.3}, {"member": "Nb(NH2)3 (X = NH2, amido)", "ωB97M-V": 6.51, "PBE0-D3(BJ)": 6.51, "r²SCAN-D4": 6.38, "B2GP-PLYP-D3(BJ)": 6.41, "CCSD(T)": 6.48}, {"member": "Nb(NMe2)3 (X = NMe2, dimethylamido)", "ωB97M-V": 5.89, "PBE0-D3(BJ)": 5.84, "r²SCAN-D4": 5.73, "B2GP-PLYP-D3(BJ)": 5.68}, {"member": "Nb(NEt2)3 (X = NEt2, diethylamido)", "ωB97M-V": 5.47, "PBE0-D3(BJ)": 5.38, "r²SCAN-D4": 5.25, "B2GP-PLYP-D3(BJ)": 5.21}, {"member": "Nb(OH)3 (X = OH, hydroxo)", "note": "The methods disagree on the spin of Nb(OH)3: the triplet is lower in PBE0-D3(BJ) and r²SCAN-D4, by up to 0.15 eV. The relaxed Nb(OH)3 is taken as the singlet in every method.", "ωB97M-V": 6.44, "PBE0-D3(BJ)": 6.21, "r²SCAN-D4": 6.04, "B2GP-PLYP-D3(BJ)": 6.29, "CCSD(T)": 6.4}, {"member": "Nb(OMe)3 (X = OMe, methoxo)", "ωB97M-V": 5.89, "PBE0-D3(BJ)": 5.62, "r²SCAN-D4": 5.45, "B2GP-PLYP-D3(BJ)": 5.67, "CCSD(T)": 5.82}, {"member": "Nb(OEt)3 (X = OEt, ethoxo)", "ωB97M-V": 5.75, "PBE0-D3(BJ)": 5.47, "r²SCAN-D4": 5.31, "B2GP-PLYP-D3(BJ)": 5.52}, {"member": "Nb(SH)3 (X = SH, sulfanyl)", "ωB97M-V": 7.87, "PBE0-D3(BJ)": 7.81, "r²SCAN-D4": 7.7, "B2GP-PLYP-D3(BJ)": 7.67, "CCSD(T)": 7.79}], "agreement": {"margin": 0.05, "all methods": {"on_each_member's_sign": {"agree": 13, "disagree": 0}, "on_each_pair's_order": {"agree": 75, "disagree": 0, "too_close_to_tell": 3}}, "PBE0-D3(BJ) against ωB97M-V": {"on_each_member's_sign": {"agree": 13, "disagree": 0}, "on_each_pair's_order": {"agree": 76, "disagree": 0, "too_close_to_tell": 2}, "mean_difference": -0.111, "mean_absolute_difference_as_percent_of_the_mean_size": 1.7, "mean_absolute_difference_in_changes_between_members_as_percent_of_their_mean_size": 10.0}, "r²SCAN-D4 against ωB97M-V": {"on_each_member's_sign": {"agree": 13, "disagree": 0}, "on_each_pair's_order": {"agree": 75, "disagree": 0, "too_close_to_tell": 3}, "mean_difference": -0.255, "mean_absolute_difference_as_percent_of_the_mean_size": 3.7, "mean_absolute_difference_in_changes_between_members_as_percent_of_their_mean_size": 13.3}, "B2GP-PLYP-D3(BJ) against ωB97M-V": {"on_each_member's_sign": {"agree": 13, "disagree": 0}, "on_each_pair's_order": {"agree": 76, "disagree": 0, "too_close_to_tell": 2}, "mean_difference": -0.208, "mean_absolute_difference_as_percent_of_the_mean_size": 2.9, "mean_absolute_difference_in_changes_between_members_as_percent_of_their_mean_size": 11.7}, "CCSD(T) against ωB97M-V": {"on_each_member's_sign": {"agree": 10, "disagree": 0}, "on_each_pair's_order": {"agree": 44, "disagree": 0, "too_close_to_tell": 1}, "mean_difference": -0.115, "mean_absolute_difference_as_percent_of_the_mean_size": 1.6, "mean_absolute_difference_in_changes_between_members_as_percent_of_their_mean_size": 12.2}}}, {"quantity": "the adiabatic ionisation energy, in eV", "methods_and_checks": ["Single points in PySCF, in a triple-zeta basis with diffuse functions (quadruple zeta for CCSD(T)), on ωB97X-D3(BJ) structures, with a shared spin–orbit shift and, unless the value is vertical, zero-point energy. A member may never have been made. Each ion has the lowest form that any start reached. Other isomers weren't searched for, and may lie lower. The check that follows covers only the members that are marked as within it. On 23 measured adiabatic ionisation energies of transition metals' compounds (small oxides, carbonyls, Cp compounds and three monofluorides), ωB97M-V is off by a mean of 0.22 eV (2.9%), which passes the limit of 5% that was set beforehand, as do its trends."], "members": [{"member": "NbH3 (X = H)", "note": "NbH3 keeps 1 imaginary mode, of up to 93i cm⁻¹, which pushing the atoms that way didn't remove.", "ωB97M-V": 8.01, "PBE0-D3(BJ)": 8.06, "r²SCAN-D4": 8.12, "B2GP-PLYP-D3(BJ)": 8.0, "CCSD(T)": 7.99}, {"member": "NbMe3 (X = Me)", "ωB97M-V": 6.4, "PBE0-D3(BJ)": 6.36, "r²SCAN-D4": 6.28, "B2GP-PLYP-D3(BJ)": 6.33, "CCSD(T)": 6.44}, {"member": "NbF3 (X = F)", "note": "The singlet of NbF3 lies too close to its triplet to be sure of its spin.", "ωB97M-V": 8.33, "PBE0-D3(BJ)": 8.33, "r²SCAN-D4": 8.19, "B2GP-PLYP-D3(BJ)": 8.29, "CCSD(T)": 8.32}, {"member": "NbCl3 (X = Cl)", "ωB97M-V": 8.1, "PBE0-D3(BJ)": 8.01, "r²SCAN-D4": 7.86, "B2GP-PLYP-D3(BJ)": 7.9, "CCSD(T)": 7.98}, {"member": "NbBr3 (X = Br)", "ωB97M-V": 7.91, "PBE0-D3(BJ)": 7.75, "r²SCAN-D4": 7.61, "B2GP-PLYP-D3(BJ)": 7.59, "CCSD(T)": 7.72}, {"member": "NbI3 (X = I)", "ωB97M-V": 7.66, "PBE0-D3(BJ)": 7.44, "r²SCAN-D4": 7.31, "B2GP-PLYP-D3(BJ)": 7.15, "CCSD(T)": 7.33}, {"member": "Nb(NH2)3 (X = NH2, amido)", "ωB97M-V": 5.79, "PBE0-D3(BJ)": 5.73, "r²SCAN-D4": 5.63, "B2GP-PLYP-D3(BJ)": 5.68, "CCSD(T)": 5.75}, {"member": "Nb(NMe2)3 (X = NMe2, dimethylamido)", "ωB97M-V": 5.11, "PBE0-D3(BJ)": 5.06, "r²SCAN-D4": 4.96, "B2GP-PLYP-D3(BJ)": 4.87}, {"member": "Nb(NEt2)3 (X = NEt2, diethylamido)", "note": "Nb(NEt2)3⁺ has 1 new Nb–C contact at a bonding distance (2.60 Å). So this value isn't comparable with an intact ion's.", "ωB97M-V": 4.86, "PBE0-D3(BJ)": 4.8, "r²SCAN-D4": 4.74, "B2GP-PLYP-D3(BJ)": 4.64}, {"member": "Nb(OH)3 (X = OH, hydroxo)", "note": "The methods disagree on the spin of Nb(OH)3: the triplet is lower in PBE0-D3(BJ) and r²SCAN-D4, by up to 0.15 eV. The relaxed Nb(OH)3 is taken as the singlet in every method.", "ωB97M-V": 6.37, "PBE0-D3(BJ)": 6.13, "r²SCAN-D4": 6.0, "B2GP-PLYP-D3(BJ)": 6.24, "CCSD(T)": 6.35}, {"member": "Nb(OMe)3 (X = OMe, methoxo)", "ωB97M-V": 5.8, "PBE0-D3(BJ)": 5.55, "r²SCAN-D4": 5.41, "B2GP-PLYP-D3(BJ)": 5.59, "CCSD(T)": 5.73}, {"member": "Nb(OEt)3 (X = OEt, ethoxo)", "ωB97M-V": 5.64, "PBE0-D3(BJ)": 5.38, "r²SCAN-D4": 5.24, "B2GP-PLYP-D3(BJ)": 5.43}, {"member": "Nb(SH)3 (X = SH, sulfanyl)", "ωB97M-V": 7.45, "PBE0-D3(BJ)": 7.37, "r²SCAN-D4": 7.27, "B2GP-PLYP-D3(BJ)": 7.22, "CCSD(T)": 7.35}], "agreement": {"margin": 0.05, "all methods": {"on_each_member's_sign": {"agree": 13, "disagree": 0}, "on_each_pair's_order": {"agree": 74, "disagree": 2, "too_close_to_tell": 2}}, "PBE0-D3(BJ) against ωB97M-V": {"on_each_member's_sign": {"agree": 13, "disagree": 0}, "on_each_pair's_order": {"agree": 75, "disagree": 0, "too_close_to_tell": 3}, "mean_difference": -0.112, "mean_absolute_difference_as_percent_of_the_mean_size": 1.8, "mean_absolute_difference_in_changes_between_members_as_percent_of_their_mean_size": 8.2}, "r²SCAN-D4 against ωB97M-V": {"on_each_member's_sign": {"agree": 13, "disagree": 0}, "on_each_pair's_order": {"agree": 74, "disagree": 1, "too_close_to_tell": 3}, "mean_difference": -0.216, "mean_absolute_difference_as_percent_of_the_mean_size": 3.5, "mean_absolute_difference_in_changes_between_members_as_percent_of_their_mean_size": 11.4}, "B2GP-PLYP-D3(BJ) against ωB97M-V": {"on_each_member's_sign": {"agree": 13, "disagree": 0}, "on_each_pair's_order": {"agree": 74, "disagree": 2, "too_close_to_tell": 2}, "mean_difference": -0.192, "mean_absolute_difference_as_percent_of_the_mean_size": 2.9, "mean_absolute_difference_in_changes_between_members_as_percent_of_their_mean_size": 10.0}, "CCSD(T) against ωB97M-V": {"on_each_member's_sign": {"agree": 10, "disagree": 0}, "on_each_pair's_order": {"agree": 41, "disagree": 0, "too_close_to_tell": 4}, "mean_difference": -0.086, "mean_absolute_difference_as_percent_of_the_mean_size": 1.3, "mean_absolute_difference_in_changes_between_members_as_percent_of_their_mean_size": 10.3}}}, {"quantity": "the adiabatic electron affinity, in eV", "methods_and_checks": ["Single points in PySCF, in a triple-zeta basis with diffuse functions (quadruple zeta for CCSD(T)), on ωB97X-D3(BJ) structures, with a shared spin–orbit shift and, unless the value is vertical, zero-point energy. A member may never have been made. Each ion has the lowest form that any start reached. Other isomers weren't searched for, and may lie lower. The check that follows covers only the members that are marked as within it. On 36 measured adiabatic electron affinities of transition metals' compounds (mostly oxides and carbonyls, with only two halides), ωB97M-V is off by a mean of 0.20 eV (9.8%), which passes the limit of 12% that was set beforehand, as do its trends."], "members": [{"member": "NbH3 (X = H)", "note": "NbH3 keeps 1 imaginary mode, of up to 93i cm⁻¹, which pushing the atoms that way didn't remove.", "ωB97M-V": 1.32, "PBE0-D3(BJ)": 1.39, "r²SCAN-D4": 1.44, "B2GP-PLYP-D3(BJ)": 1.27, "CCSD(T)": 1.38}, {"member": "NbMe3 (X = Me)", "ωB97M-V": 0.71, "PBE0-D3(BJ)": 0.72, "r²SCAN-D4": 0.74, "B2GP-PLYP-D3(BJ)": 0.66, "CCSD(T)": 0.76}, {"member": "NbF3 (X = F)", "note": "The methods disagree on the spin of NbF3⁻: the quartet is lower in PBE0-D3(BJ) and r²SCAN-D4, by up to 0.12 eV. The relaxed NbF3⁻ is taken as the doublet in every method. The singlet of NbF3 lies too close to its triplet to be sure of its spin.", "ωB97M-V": 1.06, "PBE0-D3(BJ)": 0.92, "r²SCAN-D4": 0.91, "B2GP-PLYP-D3(BJ)": 1.06, "CCSD(T)": 1.14}, {"member": "NbCl3 (X = Cl)", "ωB97M-V": 2.17, "PBE0-D3(BJ)": 2.11, "r²SCAN-D4": 2.02, "B2GP-PLYP-D3(BJ)": 2.05, "CCSD(T)": 2.12}, {"member": "NbBr3 (X = Br)", "ωB97M-V": 2.39, "PBE0-D3(BJ)": 2.29, "r²SCAN-D4": 2.19, "B2GP-PLYP-D3(BJ)": 2.2, "CCSD(T)": 2.32}, {"member": "NbI3 (X = I)", "ωB97M-V": 2.7, "PBE0-D3(BJ)": 2.54, "r²SCAN-D4": 2.45, "B2GP-PLYP-D3(BJ)": 2.38, "CCSD(T)": 2.52}, {"member": "Nb(NH2)3 (X = NH2, amido)", "note": "The doublet of Nb(NH2)3⁻ lies too close to its quartet to be sure of its spin.", "ωB97M-V": 0.14, "PBE0-D3(BJ)": 0.17, "r²SCAN-D4": 0.13, "B2GP-PLYP-D3(BJ)": 0.14, "CCSD(T)": 0.22}, {"member": "Nb(NMe2)3 (X = NMe2, dimethylamido)", "note": "The doublet of Nb(NMe2)3⁻ lies too close to its quartet to be sure of its spin.", "ωB97M-V": 0.22, "PBE0-D3(BJ)": 0.27, "r²SCAN-D4": 0.23, "B2GP-PLYP-D3(BJ)": 0.13}, {"member": "Nb(NEt2)3 (X = NEt2, diethylamido)", "ωB97M-V": 0.32, "PBE0-D3(BJ)": 0.32, "r²SCAN-D4": 0.28, "B2GP-PLYP-D3(BJ)": 0.13}, {"member": "Nb(OH)3 (X = OH, hydroxo)", "note": "The methods disagree on the spin of Nb(OH)3: the triplet is lower in PBE0-D3(BJ) and r²SCAN-D4, by up to 0.15 eV. The relaxed Nb(OH)3 is taken as the singlet in every method. In the reference determinant of CCSD(T), Nb(OH)3⁻ is a mixture of spins (⟨S²⟩ is 0.91, against 0.75 for a pure doublet), which makes CCSD(T) and B2GP-PLYP-D3(BJ) less sure.", "ωB97M-V": 0.28, "PBE0-D3(BJ)": 0.49, "r²SCAN-D4": 0.57, "B2GP-PLYP-D3(BJ)": 0.25, "CCSD(T)": 0.42}, {"member": "Nb(OMe)3 (X = OMe, methoxo)", "note": "In the reference determinant of CCSD(T), Nb(OMe)3⁻ is a mixture of spins (⟨S²⟩ is 0.97, against 0.75 for a pure doublet), which makes CCSD(T) and B2GP-PLYP-D3(BJ) less sure.", "ωB97M-V": 0.01, "PBE0-D3(BJ)": 0.14, "r²SCAN-D4": 0.21, "B2GP-PLYP-D3(BJ)": -0.16, "CCSD(T)": 0.04}, {"member": "Nb(OEt)3 (X = OEt, ethoxo)", "note": "In ωB97M-V the anion lies above the neutral and a free electron, so it's at best metastable. In the reference determinant of B2GP-PLYP-D3(BJ), Nb(OEt)3⁻ is a mixture of spins (⟨S²⟩ is 1.25, against 0.75 for a pure doublet), which makes B2GP-PLYP-D3(BJ) less sure.", "ωB97M-V": 0.0, "PBE0-D3(BJ)": 0.11, "r²SCAN-D4": 0.19, "B2GP-PLYP-D3(BJ)": -0.16}, {"member": "Nb(SH)3 (X = SH, sulfanyl)", "note": "Nb(SH)3⁻ has 1 stretched or broken S–H bond (3.14 Å) and 1 new Nb–H contact at a bonding distance (1.78 Å). So this value isn't comparable with an intact ion's. In ωB97M-V the neutral is 0.48 eV lower at the anion's structure than at its own, so it has a lower form.", "ωB97M-V": 3.12, "PBE0-D3(BJ)": 3.02, "r²SCAN-D4": 3.1, "B2GP-PLYP-D3(BJ)": 3.29, "CCSD(T)": 3.32}], "agreement": {"margin": 0.05, "all methods": {"on_each_member's_sign": {"agree": 11, "disagree": 2}, "on_each_pair's_order": {"agree": 69, "disagree": 2, "too_close_to_tell": 7}}, "PBE0-D3(BJ) against ωB97M-V": {"on_each_member's_sign": {"agree": 11, "disagree": 0, "too_close_to_tell": 2}, "on_each_pair's_order": {"agree": 74, "disagree": 0, "too_close_to_tell": 4}, "mean_difference": 0.00385, "mean_absolute_difference_as_percent_of_the_mean_size": 8.1, "mean_absolute_difference_in_changes_between_members_as_percent_of_their_mean_size": 10.4}, "r²SCAN-D4 against ωB97M-V": {"on_each_member's_sign": {"agree": 11, "disagree": 0, "too_close_to_tell": 2}, "on_each_pair's_order": {"agree": 71, "disagree": 2, "too_close_to_tell": 5}, "mean_difference": 0.00154, "mean_absolute_difference_as_percent_of_the_mean_size": 11.5, "mean_absolute_difference_in_changes_between_members_as_percent_of_their_mean_size": 15.2}, "B2GP-PLYP-D3(BJ) against ωB97M-V": {"on_each_member's_sign": {"agree": 11, "disagree": 0, "too_close_to_tell": 2}, "on_each_pair's_order": {"agree": 73, "disagree": 0, "too_close_to_tell": 5}, "mean_difference": -0.0923, "mean_absolute_difference_as_percent_of_the_mean_size": 10.7, "mean_absolute_difference_in_changes_between_members_as_percent_of_their_mean_size": 10.8}, "CCSD(T) against ωB97M-V": {"on_each_member's_sign": {"agree": 9, "disagree": 0, "too_close_to_tell": 1}, "on_each_pair's_order": {"agree": 45, "disagree": 0}, "mean_difference": 0.034, "mean_absolute_difference_as_percent_of_the_mean_size": 6.8, "mean_absolute_difference_in_changes_between_members_as_percent_of_their_mean_size": 9.3}}}, {"quantity": "the peak of the total cross section for ionisation by electrons, in Å²", "methods_and_checks": ["The binary-encounter-Bethe (BEB) model, on PySCF's Hartree–Fock orbitals with its threshold moved to DFT's ionisation energy, or on G₀W₀'s levels from ωB97X-D3(BJ). Both have core potentials beyond Ne. On 1 measured peak cross section of a transition metal's compound, BEB on Hartree–Fock's levels is off by 0.30 Å² (2.0%), but that is too few to judge."], "members": [{"member": "NbH3 (X = H)", "note": "NbH3 keeps 1 imaginary mode, of up to 93i cm⁻¹, which pushing the atoms that way didn't remove.", "BEB on Hartree–Fock's levels": 7.34, "BEB on G₀W₀'s levels": 7.84}, {"member": "NbMe3 (X = Me)", "BEB on Hartree–Fock's levels": 14.9, "BEB on G₀W₀'s levels": 17.0}, {"member": "NbF3 (X = F)", "note": "The singlet of NbF3 lies too close to its triplet to be sure of its spin.", "BEB on Hartree–Fock's levels": 6.8, "BEB on G₀W₀'s levels": 8.23}, {"member": "NbCl3 (X = Cl)", "BEB on Hartree–Fock's levels": 13.2, "BEB on G₀W₀'s levels": 15.2}, {"member": "NbBr3 (X = Br)", "BEB on Hartree–Fock's levels": 15.7, "BEB on G₀W₀'s levels": 17.9}, {"member": "NbI3 (X = I)", "BEB on Hartree–Fock's levels": 19.5, "BEB on G₀W₀'s levels": 22.0}, {"member": "Nb(NH2)3 (X = NH2, amido)", "BEB on Hartree–Fock's levels": 13.4, "BEB on G₀W₀'s levels": 15.6}, {"member": "Nb(NMe2)3 (X = NMe2, dimethylamido)", "BEB on Hartree–Fock's levels": 28.9, "BEB on G₀W₀'s levels": 33.8}, {"member": "Nb(NEt2)3 (X = NEt2, diethylamido)", "BEB on Hartree–Fock's levels": 44.1, "BEB on G₀W₀'s levels": 52.0}, {"member": "Nb(OH)3 (X = OH, hydroxo)", "note": "The methods disagree on the spin of Nb(OH)3: the triplet is lower in PBE0-D3(BJ) and r²SCAN-D4, by up to 0.15 eV. The relaxed Nb(OH)3 is taken as the singlet in every method.", "BEB on Hartree–Fock's levels": 10.7, "BEB on G₀W₀'s levels": 12.5}, {"member": "Nb(OMe)3 (X = OMe, methoxo)", "BEB on Hartree–Fock's levels": 18.4, "BEB on G₀W₀'s levels": 21.3}, {"member": "Nb(OEt)3 (X = OEt, ethoxo)", "BEB on Hartree–Fock's levels": 25.8, "BEB on G₀W₀'s levels": 29.8}, {"member": "Nb(SH)3 (X = SH, sulfanyl)", "BEB on Hartree–Fock's levels": 16.6, "BEB on G₀W₀'s levels": 18.9}], "agreement": {"BEB on G₀W₀'s levels against BEB on Hartree–Fock's levels": {"on_each_member's_sign": {"agree": 13, "disagree": 0}, "on_each_pair's_order": {"agree": 77, "disagree": 1}, "mean_difference": 2.83, "mean_absolute_difference_as_percent_of_the_mean_size": 15.6, "mean_absolute_difference_in_changes_between_members_as_percent_of_their_mean_size": 17.5}}}, {"quantity": "the mean static electronic polarisability, in Å³", "methods_and_checks": ["ωB97M-V without its VV10 term, in PySCF, with all electrons in x2c-TZVPPall and diffuse functions. The polarisability is the electronic part alone, from the dipole in small static fields. The check that follows covers only the members that are marked as within it. On 16 measured polarisabilities (of hydrides, halides, three metallocenes and OsO4), ωB97M-V is off by a mean of 0.31 Å³ (3.6%), which passes the limit of 6% that was set beforehand, as do its trends."], "members": [{"member": "NbH3 (X = H)", "note": "It has no value, since the dipole didn't change linearly with the field. NbH3 keeps 1 imaginary mode, of up to 93i cm⁻¹, which pushing the atoms that way didn't remove."}, {"member": "NbMe3 (X = Me)", "ωB97M-V": 14.1}, {"member": "NbF3 (X = F)", "note": "The singlet of NbF3 lies too close to its triplet to be sure of its spin.", "ωB97M-V": 5.96}, {"member": "NbCl3 (X = Cl)", "ωB97M-V": 13.2}, {"member": "NbBr3 (X = Br)", "ωB97M-V": 17.3}, {"member": "NbI3 (X = I)", "ωB97M-V": 25.5}, {"member": "Nb(NH2)3 (X = NH2, amido)", "ωB97M-V": 12.0}, {"member": "Nb(NMe2)3 (X = NMe2, dimethylamido)", "ωB97M-V": 24.1}, {"member": "Nb(NEt2)3 (X = NEt2, diethylamido)", "ωB97M-V": 34.1}, {"member": "Nb(OH)3 (X = OH, hydroxo)", "note": "The methods disagree on the spin of Nb(OH)3: the triplet is lower in PBE0-D3(BJ) and r²SCAN-D4, by up to 0.15 eV. The relaxed Nb(OH)3 is taken as the singlet in every method.", "ωB97M-V": 9.7}, {"member": "Nb(OMe)3 (X = OMe, methoxo)", "ωB97M-V": 17.0}, {"member": "Nb(OEt)3 (X = OEt, ethoxo)", "ωB97M-V": 22.4}, {"member": "Nb(SH)3 (X = SH, sulfanyl)", "ωB97M-V": 17.2}]}]}